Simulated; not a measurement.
{"formula": "AuV2Te6", "space_group": "C2/m", "property": "band gap", "method": {"name": "HSE06, without phonons or spin–orbit coupling", "program": "dft", "known_error": "In our tests HSE06 left no gap in two magnets that are measured to have one of about 1 eV or more."}, "notes": ["The calculation keeps the crystal's symmetry, so it could miss a gap that needs orbitals or charges to order, or atoms to pair.", "The remaining notes are on the crystal's structure and ground state.", "r²SCAN+rVV10 can give a metal moments that are too large, or that the real one lacks, and can choose the wrong order."], "values": {"band_gap_eV": 0.0}, "structure": {"cell": {"a": 13.408, "b": 3.95, "c": 9.075, "beta": 97.59}, "sites": [["Au", "2a", 0, 0, 0], ["V", "4i", 0.2991, 0, 0.642], ["Te", "4i", 0.0569, 0, 0.2906], ["Te", "4i", 0.322, 0, 0.9512], ["Te", "4i", 0.3412, 0, 0.3666]], "relaxed_in": "r²SCAN+rVV10", "starting_structure": "a calculated one from the Alexandria database"}, "ground_state": {"method": "r²SCAN+rVV10", "program": "dft", "energy_above_hull_meV_per_atom": 62, "band_gap_eV": 0.0, "band_gap_with_spin_orbit_eV": 0.0, "magnetic_order": "antiferromagnetic"}, "run_times": {"this_property": ["HSE06 single point with band energies, 2 runs (18 atoms, 40 k-points, bands at 6 k-points, spin-polarised): 2.1 min each on 32 vCPUs (AMD EPYC).", "PBEsol+U single point, 6 runs (18 atoms, 12 k-points, spin-polarised): 21 to 31 s each on 4 vCPUs (AMD EPYC), summing to 2.5 min.", "PBEsol+U search for the lowest filling of the orbitals (18 atoms, 12 k-points, spin-polarised, light settings): 34 s on 4 vCPUs (AMD EPYC).", "Together these used 2.4 vCPU-hours."]}}